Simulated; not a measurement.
{"material": "Pm-3m ThTe(110) on I4₁md NbP(103)", "family": "joints between two conductors", "design": {"substrate": "NbP", "film": "ThTe", "fit": 1}, "method": "One abrupt interface between two stoichiometric slabs in vacuum, at 0 K, with the film strained to the substrate. Indices are on the axes of each space group's standard setting. Each crystal was relaxed beforehand in r²SCAN+rVV10 in VASP. The learned potential PET-MAD ranked its faces and endings, and with D3 chose the arrangement, and but for magnetic metals and some other magnets set the film's thinning and inner displacements and each slab's far face, which DFT holds as they are. r²SCAN+rVV10 in our DFT code (PAW, 480 eV, dipole correction) relaxed up to 6 Å on each side of the interface, and the same atoms of each slab alone, for up to three pairs of endings. The values are those of the pair with the highest work of separation less the cost of its two cuts, which is the potential's less what the bare slabs gain in DFT.", "check_against_measurements": {"summary": "The works were compared with published values for 30 pairs. The 6 pairs of solid elements, whose values rest on estimated surface energies, were 0.27 J/m² off (root mean square), but the 24 of a metal on a carbide, nitride or boride, mostly measured as liquid drops and then raised by 28% (the median by which the solid metals' calculated surface energies exceed their liquids' measured surface tensions), were 1.3 J/m² too high on average, and their differences hardly beat predicting none (1.15 against 1.26 J/m²). The work functions of 41 faces, nearly all of elements, were 0.31 eV off, and 0.11 eV too low on average. Works between other compounds, and the distance, are unchecked. About a fifth of the library was added after this comparison: most of its magnets, ordered alloys and semimetals, every crystal of over 24 atoms, and those with Pr, Nd or a noble gas.", "properties": {"work of separation": {"bar": "missed, with an error in a change of 1.18 J/m², against a bar of 0.45 and 1.44 for predicting no change", "least_change_taken_as_resolved": "1.45 J/m²"}, "contact potential": {"bar": "missed, with an error in a change of 0.41 eV, against a bar of 0.30 and 0.82 for predicting no change", "least_change_taken_as_resolved": "0.45 eV"}}}, "warnings": ["Nothing tests how far the two crystals would react in time, or whether this interface could be grown. Other faces, endings or oxygen contents can give very different values."], "substrate": {"formula": "NbP", "space_group": "I4_1md", "lattice_lengths_A": [3.334, 3.334, 11.399], "face": "(103)", "cells_in_the_ending": 1, "outer_planes_before_relaxing": "P, NbP at 0.6 Å, Nb at 1.3 Å, P at 2.5 Å", "on_the_relaxed_bare_face": "each element's outermost atom lies at a depth of 0.0 Å for P and 0.7 Å for Nb", "bare_work_function_eV": 4.99}, "film": {"formula": "ThTe", "space_group": "Pm-3m", "lattice_lengths_A": [3.852, 3.852, 3.852], "face": "(110)", "cells_in_the_ending": 1, "outer_planes_before_relaxing": "ThTe, ThTe at 2.7 Å", "on_the_relaxed_bare_face": "each element's outermost atom lies at a depth of 0.0 Å for Te and 0.3 Å for Th", "note": "The lattice lengths are the unstrained crystal's, and the bare levels the strained film's.", "bare_work_function_eV": 2.63}, "fit": "6 cells of ThTe(110) on 5 of NbP(103), with [001] along [3-1-1], in 126.4 Å² and 160 atoms; the film is strained by +1.3% and −0.9% in the plane and −0.1% along its normal", "values": {"work_of_separation_J_per_m2": 2.09, "shortest_distance_across_A": 2.73, "contact_potential_eV": -2.37}, "standard_errors": {}, "definitions": {"work_of_separation_J_per_m2": "The energy to part the interface into two relaxed slabs, with the film still strained.", "shortest_distance_across_A": "The shortest distance between an atom of the substrate and one of the film.", "contact_potential_eV": "The film's work function less the substrate's, on the bare faces that join."}, "search": ["the learned potential PET-MAD, with D3's dispersion, relaxed 32 placings, and has a work of separation of 2.05 J/m² for this one", "NbP ends, before relaxing and in one cell of its face, in P, NbP at 0.6 Å, Nb at 1.3 Å, P at 2.5 Å", "ThTe ends, before relaxing and in one cell of its face, in ThTe, ThTe at 2.7 Å"], "other_endings": [], "bonding": "shortest distance across 2.73 Å (Th–P, the film's atom first); contacts within 1.17 times their covalent radii and 0.7 Å of both atoms' shortest: Th–P 8.7 per nm² at 2.73–3.25 Å, Th–Nb 2.4 per nm² at 3.00–3.43 Å, Te–Nb 1.6 per nm² at 3.24–3.27 Å", "structure": {"cell_A": [[1.667, 7.583, 0.0], [-16.672, 0.0, 0.0], [0.0, 0.0, 38.4]], "symbols": "Nb Nb P P Nb Nb P P Nb Nb P P Nb Nb P P Nb Nb P P Nb Nb P P Nb Nb P P Nb Nb P P Nb Nb P P Nb Nb P P Nb Nb P P Nb Nb P P Nb Nb P P Nb Nb P P Nb Nb P P Nb Nb P P Nb Nb P P Nb Nb P P Nb Nb P P Nb Nb P P Nb Nb P P Nb Nb P P Nb Nb P P Nb Nb P P Nb Nb P P Th Te Th Te Th Te Th Te Th Te Th Te Th Te Th Te Th Te Th Te Th Te Th Te Th Te Th Te Th Te Th Te Th Te Th Te Th Te Th Te Th Te Th Te Th Te Th Te Th Te Th Te Th Te Th Te Th Te Th Te", "substrate_atoms": 100, "positions_from_the_learned_potential_A": [[-11.67, 2.21, 7.15], [-11.67, 5.54, 7.56], [-13.34, 0.34, 7.06], [-13.34, 3.82, 7.93], [-11.67, 0.13, 9.16], [-11.67, 3.34, 9.86], [-11.67, 5.91, 9.92], [-13.34, 1.52, 10.5], [-13.34, 5.5, 11.76], [-11.67, 1.16, 12.38], [-11.67, 3.69, 12.39], [-11.67, 6.93, 13.05], [-13.34, 3.28, 14.26], [-13.35, 6.53, 14.93], [-11.68, 1.48, 14.9], [-11.72, 4.73, 15.48], [-13.3, 1.07, 16.81], [-13.36, 4.32, 17.37], [-13.36, 6.84, 17.47], [-11.61, 2.63, 18.04], [-8.33, 2.21, 7.15], [-8.33, 5.54, 7.56], [-10.0, 0.34, 7.06], [-10.0, 3.82, 7.93], [-8.34, 0.13, 9.16], [-8.33, 3.34, 9.86], [-8.34, 5.91, 9.92], [-10.0, 1.52, 10.5], [-10.0, 5.5, 11.76], [-8.34, 1.16, 12.38], [-8.34, 3.69, 12.39], [-8.34, 6.93, 13.05], [-10.01, 3.31, 14.25], [-10.01, 6.55, 14.96], [-8.35, 1.51, 14.87], [-8.27, 4.77, 15.46], [-10.01, 1.09, 16.76], [-9.98, 4.27, 17.14], [-10.03, 6.78, 17.6], [-8.33, 2.61, 17.82], [-5.0, 2.21, 7.15], [-5.0, 5.54, 7.56], [-6.67, 0.34, 7.06], [-6.67, 3.82, 7.93], [-5.0, 0.13, 9.16], [-5.0, 3.34, 9.86], [-5.0, 5.91, 9.92], [-6.67, 1.52, 10.5], [-6.67, 5.5, 11.76], [-5.0, 1.16, 12.38], [-5.0, 3.69, 12.39], [-5.01, 6.93, 13.01], [-6.65, 3.31, 14.25], [-6.64, 6.56, 14.92], [-4.99, 1.49, 14.85], [-4.99, 4.73, 15.56], [-6.65, 1.12, 16.68], [-6.67, 4.41, 17.4], [-6.63, 6.96, 17.46], [-5.04, 2.57, 17.94], [-1.67, 2.21, 7.15], [-1.67, 5.54, 7.56], [-3.33, 0.34, 7.06], [-3.33, 3.82, 7.93], [-1.67, 0.13, 9.16], [-1.67, 3.34, 9.86], [-1.67, 5.91, 9.92], [-3.34, 1.52, 10.5], [-3.33, 5.5, 11.76], [-1.67, 1.16, 12.38], [-1.67, 3.69, 12.39], [-1.67, 6.93, 13.0], [-3.34, 3.3, 14.26], [-3.33, 6.54, 14.88], [-1.67, 1.48, 14.86], [-1.7, 4.73, 15.5], [-3.35, 1.13, 16.69], [-3.33, 4.36, 17.42], [-3.27, 6.9, 17.34], [-1.64, 2.57, 17.93], [-15.0, 2.21, 7.15], [-15.0, 5.54, 7.56], [0.0, 0.34, 7.06], [0.0, 3.82, 7.93], [-15.0, 0.13, 9.16], [-15.0, 3.34, 9.86], [-15.01, 5.91, 9.92], [-0.0, 1.52, 10.5], [-0.0, 5.5, 11.76], [-15.0, 1.16, 12.38], [-15.0, 3.69, 12.39], [-15.0, 6.93, 13.02], [-0.0, 3.29, 14.26], [-0.01, 6.53, 14.87], [-15.0, 1.47, 14.91], [-15.0, 4.72, 15.5], [-0.04, 1.04, 16.76], [0.01, 4.31, 17.27], [-0.14, 6.84, 17.35], [-15.04, 2.51, 17.92], [-10.5, 4.77, 30.99], [-8.27, 2.24, 31.34], [-7.86, 4.14, 28.52], [-10.92, 2.87, 28.46], [-10.5, 4.76, 25.79], [-8.28, 2.24, 25.79], [-7.89, 4.07, 23.14], [-10.94, 2.87, 22.95], [-10.79, 4.84, 20.03], [-8.18, 1.99, 20.64], [-5.22, 3.5, 30.99], [-2.99, 0.98, 31.34], [-2.58, 2.87, 28.52], [-5.64, 1.6, 28.46], [-5.22, 3.5, 25.79], [-3.0, 0.97, 25.79], [-2.58, 2.88, 23.1], [-5.62, 1.58, 23.21], [-5.2, 3.38, 20.56], [-3.01, 0.9, 20.53], [0.06, 2.24, 30.99], [-12.72, 7.29, 31.34], [-13.97, 1.61, 28.52], [-0.36, 0.34, 28.46], [0.06, 2.24, 25.79], [-12.72, 7.29, 25.79], [-13.96, 1.69, 23.16], [-0.34, 0.34, 23.03], [0.01, 2.4, 20.21], [-12.58, 7.56, 20.54], [-11.33, 0.97, 30.99], [-7.44, 6.03, 31.34], [-8.69, 0.34, 28.52], [-10.08, 6.66, 28.46], [-11.33, 0.97, 25.79], [-7.44, 6.03, 25.79], [-8.71, 0.25, 23.19], [-10.04, 6.65, 23.03], [-11.1, 0.72, 20.0], [-7.55, 5.63, 20.34], [-4.39, 7.29, 30.99], [-2.16, 4.77, 31.34], [-1.74, 6.66, 28.52], [-4.8, 5.4, 28.46], [-4.39, 7.29, 25.79], [-2.16, 4.76, 25.79], [-1.75, 6.64, 23.09], [-4.83, 5.44, 23.08], [-4.7, 6.96, 19.66], [-2.26, 4.83, 20.37], [0.89, 6.03, 30.99], [-13.55, 3.5, 31.34], [-13.14, 5.4, 28.52], [0.48, 4.13, 28.46], [0.89, 6.03, 25.79], [-13.55, 3.5, 25.79], [-13.08, 5.5, 23.1], [0.45, 4.15, 23.11], [1.23, 6.37, 19.65], [-13.73, 3.82, 20.49]], "relaxed_positions_A": [[-11.67, 2.21, 7.15], [-11.67, 5.54, 7.56], [-13.34, 0.34, 7.06], [-13.34, 3.82, 7.93], [-11.67, 0.13, 9.16], [-11.67, 3.34, 9.86], [-11.67, 5.91, 9.92], [-13.34, 1.52, 10.5], [-13.34, 5.5, 11.76], [-11.67, 1.16, 12.38], [-11.67, 3.69, 12.39], [-11.66, 6.93, 13.04], [-13.34, 3.28, 14.26], [-13.35, 6.54, 14.91], [-11.67, 1.48, 14.94], [-11.71, 4.74, 15.49], [-13.34, 1.06, 16.82], [-13.36, 4.29, 17.37], [-13.39, 6.81, 17.46], [-11.58, 2.61, 18.03], [-8.33, 2.21, 7.15], [-8.33, 5.54, 7.56], [-10.0, 0.34, 7.06], [-10.0, 3.82, 7.93], [-8.34, 0.13, 9.16], [-8.33, 3.34, 9.86], [-8.34, 5.91, 9.92], [-10.0, 1.52, 10.5], [-10.0, 5.5, 11.76], [-8.34, 1.16, 12.38], [-8.34, 3.69, 12.39], [-8.34, 6.94, 13.05], [-10.01, 3.3, 14.26], [-10.02, 6.56, 14.98], [-8.33, 1.51, 14.9], [-8.29, 4.78, 15.46], [-9.97, 1.08, 16.79], [-10.0, 4.32, 17.19], [-10.03, 6.84, 17.7], [-8.36, 2.69, 17.84], [-5.0, 2.21, 7.15], [-5.0, 5.54, 7.56], [-6.67, 0.34, 7.06], [-6.67, 3.82, 7.93], [-5.0, 0.13, 9.16], [-5.0, 3.34, 9.86], [-5.0, 5.91, 9.92], [-6.67, 1.52, 10.5], [-6.67, 5.5, 11.76], [-5.0, 1.16, 12.38], [-5.0, 3.69, 12.39], [-5.0, 6.94, 13.02], [-6.65, 3.31, 14.26], [-6.64, 6.57, 14.92], [-4.99, 1.49, 14.88], [-4.98, 4.74, 15.52], [-6.64, 1.13, 16.74], [-6.67, 4.42, 17.35], [-6.61, 6.94, 17.49], [-5.01, 2.67, 17.89], [-1.67, 2.21, 7.15], [-1.67, 5.54, 7.56], [-3.33, 0.34, 7.06], [-3.33, 3.82, 7.93], [-1.67, 0.13, 9.16], [-1.67, 3.34, 9.86], [-1.67, 5.91, 9.92], [-3.34, 1.52, 10.5], [-3.33, 5.5, 11.76], [-1.67, 1.16, 12.38], [-1.67, 3.69, 12.39], [-1.67, 6.94, 13.0], [-3.33, 3.3, 14.27], [-3.33, 6.55, 14.88], [-1.67, 1.48, 14.89], [-1.68, 4.74, 15.49], [-3.33, 1.14, 16.75], [-3.31, 4.38, 17.4], [-3.28, 6.92, 17.36], [-1.59, 2.6, 17.95], [-15.0, 2.21, 7.15], [-15.0, 5.54, 7.56], [0.0, 0.34, 7.06], [0.0, 3.82, 7.93], [-15.0, 0.13, 9.16], [-15.0, 3.34, 9.86], [-15.01, 5.91, 9.92], [-0.0, 1.52, 10.5], [0.0, 5.5, 11.76], [-15.0, 1.16, 12.38], [-15.0, 3.69, 12.39], [-15.0, 6.94, 13.01], [-0.0, 3.29, 14.25], [-0.01, 6.53, 14.86], [-15.0, 1.47, 14.91], [-14.99, 4.72, 15.48], [-0.02, 1.02, 16.77], [0.03, 4.32, 17.26], [-0.11, 6.85, 17.35], [-15.07, 2.55, 17.91], [-10.56, 4.75, 31.14], [-8.33, 2.23, 31.48], [-7.91, 4.12, 28.67], [-10.97, 2.86, 28.61], [-10.55, 4.75, 25.93], [-8.33, 2.22, 25.93], [-7.94, 4.06, 23.24], [-10.99, 2.86, 23.21], [-10.61, 4.74, 20.1], [-8.35, 2.09, 20.73], [-5.28, 3.49, 31.14], [-3.05, 0.96, 31.48], [-2.63, 2.86, 28.67], [-5.69, 1.59, 28.61], [-5.27, 3.49, 25.93], [-3.05, 0.96, 25.93], [-2.65, 2.84, 23.17], [-5.69, 1.58, 23.31], [-5.33, 3.33, 20.52], [-3.05, 0.89, 20.58], [0.0, 2.23, 31.14], [-12.78, 7.28, 31.48], [-14.03, 1.6, 28.67], [-0.41, 0.33, 28.61], [0.0, 2.22, 25.93], [-12.78, 7.28, 25.93], [-14.0, 1.64, 23.22], [-0.4, 0.34, 23.24], [0.03, 2.43, 20.21], [-12.65, 7.45, 20.64], [-11.39, 0.96, 31.14], [-7.5, 6.02, 31.48], [-8.75, 0.33, 28.67], [-10.14, 6.65, 28.61], [-11.39, 0.96, 25.93], [-7.5, 6.01, 25.93], [-8.75, 0.25, 23.24], [-10.12, 6.66, 23.25], [-11.29, 0.81, 20.15], [-7.55, 5.81, 20.61], [-4.44, 7.28, 31.14], [-2.22, 4.75, 31.48], [-1.8, 6.65, 28.67], [-4.86, 5.38, 28.61], [-4.44, 7.28, 25.93], [-2.22, 4.75, 25.93], [-1.81, 6.64, 23.16], [-4.87, 5.35, 23.27], [-4.71, 6.99, 19.7], [-2.37, 4.8, 20.47], [0.84, 6.02, 31.14], [-13.61, 3.49, 31.48], [-13.19, 5.39, 28.67], [0.42, 4.12, 28.61], [0.84, 6.01, 25.93], [-13.61, 3.49, 25.93], [-13.15, 5.47, 23.19], [0.4, 4.12, 23.25], [1.22, 6.31, 19.66], [-13.63, 3.74, 20.59]], "largest_force_eV_per_A": 0.079}, "run_times": ["structure search with the learned potential PET-MAD and D3 (160 atoms): 235 s on 16 vCPUs (AMD EPYC).", "r²SCAN+rVV10 relaxation of a slab in our DFT code, 3 runs (60 to 160 atoms): 70 to 656 s each on 16 vCPUs (AMD EPYC).", "r²SCAN+rVV10 single point of a slab in our DFT code, 3 runs (60 to 160 atoms): 53 to 424 s each on 16 vCPUs (AMD EPYC, Intel Xeon)."]}